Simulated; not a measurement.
{"series": "Cr in the voids of amorphous equal alloys of Zr", "what_changes": "the other metal", "about": "These values are gathered from the members' own records, and the series may have further members that aren't given here. A pair of members is compared in the methods that have both. The methods disagree on it if two put it in opposite orders, each by more than any stated margin, and it's otherwise too close to tell if one is within that margin. Signs are counted likewise. A percentage is null where the mean size is within the margin. Agreement between methods doesn't show that they're right.", "quantities": [{"quantity": "the mean solution energy of an extra atom that was put into a void, against its element, in eV", "methods_and_checks": ["Plane-wave PAW DFT, on paths that a learned potential proposed, in cells of 100 to 120 atoms that learned potentials quenched. The other methods are single points on them, and PBEsol's and RPBE's are scaled to their own volumes. This missed its check. In 16 scored cases in glasses of metals alone, the main method's mean barrier was on average 48% from the measured activation energy of diffusion (Hahn et al., 1987; Dörner and Mehrer, 1991; Sharma et al., 1994; Faupel et al., 2003; Rigoni et al., 2024), and too low in all, where our mark was 20%. So these single hops' barriers and rates shouldn't be taken for those of long-range diffusion. Changes between guests in one glass were off by a mean of 0.18 eV, or 65% of their measured size, and 8 of the 8 over 0.3 eV had the right sign. Ag's mean barrier in CuZr was 32% over a doubtful measurement that we had set aside beforehand. No solution energy was checked. Sites differ, so in nitrides and carbides a case's mean solution energy has a standard error of about 0.24 eV (34% of its typical size), and its mean barrier one of 0.23 eV (18%). In other hosts those are 0.16 eV (26%) and 0.18 eV (16%)."], "members": [{"member": "amorphous Co₅₀Zr₅₀"}, {"member": "amorphous Ni₅₀Zr₅₀"}, {"member": "amorphous Cu₅₀Zr₅₀"}, {"member": "amorphous Ru₅₀Zr₅₀"}]}, {"quantity": "the mean barrier of the lowest single hop that was found from where it came to rest, in eV", "methods_and_checks": ["Plane-wave PAW DFT, on paths that a learned potential proposed, in cells of 100 to 120 atoms that learned potentials quenched. The other methods are single points on them, and PBEsol's and RPBE's are scaled to their own volumes. This missed its check. In 16 scored cases in glasses of metals alone, the main method's mean barrier was on average 48% from the measured activation energy of diffusion (Hahn et al., 1987; Dörner and Mehrer, 1991; Sharma et al., 1994; Faupel et al., 2003; Rigoni et al., 2024), and too low in all, where our mark was 20%. So these single hops' barriers and rates shouldn't be taken for those of long-range diffusion. Changes between guests in one glass were off by a mean of 0.18 eV, or 65% of their measured size, and 8 of the 8 over 0.3 eV had the right sign. Ag's mean barrier in CuZr was 32% over a doubtful measurement that we had set aside beforehand. No solution energy was checked. Sites differ, so in nitrides and carbides a case's mean solution energy has a standard error of about 0.24 eV (34% of its typical size), and its mean barrier one of 0.23 eV (18%). In other hosts those are 0.16 eV (26%) and 0.18 eV (16%)."], "members": [{"member": "amorphous Co₅₀Zr₅₀"}, {"member": "amorphous Ni₅₀Zr₅₀"}, {"member": "amorphous Cu₅₀Zr₅₀"}, {"member": "amorphous Ru₅₀Zr₅₀"}]}, {"quantity": "the mean energy at that hop's top, against the guest's element, in eV", "methods_and_checks": ["Plane-wave PAW DFT, on paths that a learned potential proposed, in cells of 100 to 120 atoms that learned potentials quenched. The other methods are single points on them, and PBEsol's and RPBE's are scaled to their own volumes. This missed its check. In 16 scored cases in glasses of metals alone, the main method's mean barrier was on average 48% from the measured activation energy of diffusion (Hahn et al., 1987; Dörner and Mehrer, 1991; Sharma et al., 1994; Faupel et al., 2003; Rigoni et al., 2024), and too low in all, where our mark was 20%. So these single hops' barriers and rates shouldn't be taken for those of long-range diffusion. Changes between guests in one glass were off by a mean of 0.18 eV, or 65% of their measured size, and 8 of the 8 over 0.3 eV had the right sign. Ag's mean barrier in CuZr was 32% over a doubtful measurement that we had set aside beforehand. No solution energy was checked. Sites differ, so in nitrides and carbides a case's mean solution energy has a standard error of about 0.24 eV (34% of its typical size), and its mean barrier one of 0.23 eV (18%). In other hosts those are 0.16 eV (26%) and 0.18 eV (16%)."], "members": [{"member": "amorphous Co₅₀Zr₅₀"}, {"member": "amorphous Ni₅₀Zr₅₀"}, {"member": "amorphous Cu₅₀Zr₅₀"}, {"member": "amorphous Ru₅₀Zr₅₀"}]}]}